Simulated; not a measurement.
{"formula": "HgFeBr4", "space_group": "P-42c", "property": "band gap", "method": {"name": "HSE06, without phonons or spin–orbit coupling, but for the values that name the coupling", "program": "dft", "known_error": "In our tests on 44 magnetic insulators of 3d metals, HSE06 missed the measured gap, mostly an edge of absorption, by 0.7 eV on average, and was usually too wide."}, "notes": ["That is with the moments along c, and is only an estimate, since a magnet's band edges may be other states in the two methods.", "The remaining notes are on the crystal's structure and ground state.", "r²SCAN+U+rVV10 can choose the wrong magnetic order, or give one to a crystal that really has none."], "caution": "The crystal's structure or ground state is in some doubt; see the notes after the results.", "values": {"band_gap_eV": 2.26, "gap_type": "indirect", "valence_top_at": "A", "conduction_bottom_at": "Γ", "least_direct_gap_eV": 2.45, "least_direct_gap_at": "M", "band_gap_with_spin_orbit_eV": 2.27, "sizes_of_the_largest_moments_within_atomic_spheres_μB": {"Fe": 3.56}}, "structure": {"cell": {"a": 5.709, "c": 11.605}, "sites": [["Hg", "2e", 0, 0, 0], ["Fe", "2b", 0.5, 0, 0.25], ["Br", "8n", 0.269, 0.2685, 0.6299]], "relaxed_in": "r²SCAN+U+rVV10 (U = 2.5 eV on Fe)", "starting_structure": "a calculated one from the Alexandria database"}, "ground_state": {"method": "r²SCAN+U+rVV10", "program": "dft", "energy_above_hull_meV_per_atom": 67, "band_gap_eV": 1.67, "band_gap_with_spin_orbit_eV": 1.68, "magnetic_order": "antiferromagnetic", "kind_of_order_is_decided_in_this_method": false}, "notes_on_the_results": {"notes": ["The gap with spin–orbit coupling is HSE06's, plus the 0.01 eV that the coupling adds to the gap in r²SCAN+U+rVV10 on this structure.", "The remaining notes are on the crystal's structure and ground state.", "The magnetic order is undecided, since the lowest states are too close to rank with confidence."]}, "run_times": {"this_property": ["HSE06 single point with band energies (12 atoms, 18 k-points, bands at 4 k-points, spin-polarised): 61 s on 16 vCPUs (Intel Xeon)."]}}